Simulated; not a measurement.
{"formula": "NaLi2TiF8", "space_group": "P2/m", "property": "orbital make-up of the electronic states", "method": {"name": "r²SCAN, with Löwdin's projections of the states", "program": "our DFT code", "known_error": "In our tests on 61 crystals, our DFT code and VASP agreed within 0.05 eV on a centre and 1 point on a share nine times in ten, but another choice of orbitals often changes a share by 10 to 60% of itself, and typically moves a centre by 0.1 eV, or by 0.3 for an early metal's d and 0.7 for a metal's p."}, "notes": ["Our DFT code projects the states on free atoms' orbitals, made orthogonal by Löwdin's method, and our own script averages over energy, so counts and shares are approximate.", "A shell's centre is the mean energy of the middle 80% of its filled states, over all its element's atoms, and its marks are the means around their 10% and 90% points. Its count includes its share of the bonds, so a formally empty shell has one too.", "What a shell has below the lowest energy that is counted, as in the 2s bands of N, O and F, is left out, so its count can be short.", "Energies are from the valence-band top, and states are counted down to −12 eV. A shell may have gaps between its marks, so its centre is a mean and needn't be a level. Weight in a distant band can pull a mark far out, and the centre too.", "The shares of the highest filled and the lowest empty state are means over any states that are degenerate with them. Those within 0.3 eV can differ, since a flatter band nearby can outweigh that state.", "The rest of the states lies in shells that aren't named, such as most elements' outer s, or in no orbital, as between the atoms. Most metals' empty p shells aren't projected on, so their neighbours' counts and shares take in part of that weight.", "The remaining notes are on the crystal's structure and ground state.", "Where the moments lie on non-metals, the gap in r²SCAN can be far narrower than a hybrid functional's.", "r²SCAN can choose the wrong magnetic order, or give one to a crystal that really has none."], "caution": "The crystal's structure or ground state is in some doubt; see the notes after the results.", "structure": {"cell": {"a": 4.591, "b": 6.499, "c": 4.663, "beta": 90.1}, "sites": [["Na", "1a", 0, 0, 0], ["Li", "2l", 0.5, 0.2731, 0.5], ["Ti", "1b", 0, 0.5, 0], ["F", "2m", 0.3362, 0, 0.3698], ["F", "2n", 0.278, 0.5, 0.2958], ["F", "4o", 0.2057, 0.2908, 0.8133]], "relaxed_in": "r²SCAN", "starting_structure": "a calculated one from the Alexandria database"}, "values": {"filled_shells": {"Ti 3d": {"electrons_per_atom": 1.7, "centre_eV": -2.88, "lower_mark_eV": -3.4, "upper_mark_eV": -1.9}, "F 2p": {"electrons_per_atom": 5.6, "centre_eV": -1.56, "lower_mark_eV": -3.1, "upper_mark_eV": -0.5}}, "shares_within_0.3_eV_of_the_valence_band_top_percent": {"F 2p": 100}, "shares_within_0.3_eV_of_the_conduction_band_bottom_percent": {"F 2p": 97, "the rest": 3}, "shares_of_the_highest_filled_state_percent": {"F 2p": 100}, "shares_of_the_lowest_empty_state_percent": {"F 2p": 95, "the rest": 5}, "other_spins_edge_below_the_valence_band_top_eV": 0.16, "other_spins_edge_above_the_conduction_band_bottom_eV": 2.95, "top_and_bottom_have_opposite_spins": false}, "ground_state": {"method": "r²SCAN", "program": "our DFT code", "energy_above_hull_meV_per_atom": 42, "magnetic_order": "ferromagnetic", "kind_of_order_is_decided_in_this_method": false}, "notes_on_the_results": {"notes": ["The remaining notes are on the crystal's structure and ground state.", "The magnetic order is undecided, since the lowest states are too close to rank with confidence.", "The gap depends on the order: in r²SCAN and on the same k-points, another state, with opposed spins and no net moment, has a gap that is 0.08 eV wider."]}, "run_times": {"this_property": ["Our DFT code, r²SCAN single point with density of states (12 atoms, 144 k-points, 1,296-point k-mesh for the density of states, spin-polarised): 41 s on 16 vCPUs (Intel Xeon)."]}}